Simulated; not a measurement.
{"formula": "MnSn3", "space_group": "Cmce", "property": "relaxed structure and formation energy", "method": {"name": "r²SCAN", "program": "dft", "known_error": "On magnetic metals in our tests, it missed measured formation enthalpies by 0.08 eV per atom and volumes by 2% on average. Its competing phases and elements may have used any of our builds. Put on one zero, their energies agreed within 0.13 meV per atom in nine of ten, but about one magnetic run in fifty ended in another state."}, "notes": ["The values with spin–orbit coupling rest on a further run, with no atom moved and the spins started along c. All the others leave it out.", "The hull is built from a list of measured and predicted phases of these elements, in the same method. Most of those were relaxed by a learned potential and then loosely by DFT, which in a few left the potential's cell as it was.", "In our tests the cohesive energies of 22 transition metals missed by 0.4 eV per atom on average, and a compound carries its elements' errors in proportion.", "The states at the Fermi level are averaged over about 0.1 eV.", "A label such as Sn1 counts that element's sites, in the structure's order.", "r²SCAN puts grey tin, the reference for Sn, about 0.1 eV per atom too far below white tin, the metal (against the real difference in Mehl et al., arXiv:2010.07168). So a metal's formation energy can be about 0.1 eV too high for each Sn atom, as our fit to measured intermetallics also finds, with a wide scatter. That changes its energy above the hull only where elemental Sn is a competing phase.", "r²SCAN can give a metal moments that are too large, or that the real one lacks, and can choose the wrong order."], "caution": "Some of these results are doubtful; see the notes after them.", "values": {"formation_energy_eV_per_atom": 0.048, "energy_above_hull_meV_per_atom": 73, "cohesive_energy_eV_per_atom": 3.2, "band_gap_eV": 0.0, "states_at_fermi_level_per_eV_per_atom": 0.48, "unenhanced_sommerfeld_coefficient_mJ_per_K2_per_mol_of_atoms": 1.14, "density_g_per_cm3": 7.08, "volume_Å3_per_atom": 24.11, "magnetic_order": "antiferromagnetic", "kind_of_order_is_decided_in_this_method": true, "net_moment_μB_per_formula_unit": 0.0, "formation_energy_with_spin_orbit_eV_per_atom": 0.05, "band_gap_with_spin_orbit_eV": 0.0, "states_at_fermi_level_with_spin_orbit_per_eV_per_atom": 0.48, "dimensions_of_bonding": 3, "is_polar": false, "nearest_neighbours_Å": {"Mn–Sn": 2.79}, "neighbours": {"Mn": "8 Sn at 2.79 to 2.85 Å and 1 Mn at 3.04 Å", "Sn1": "4 Mn (2 at 2.84 and 2 at 2.85 Å) and 7 Sn at 3.03 to 3.42 Å", "Sn2": "2 Mn at 2.79 and 2.82 Å and 6 Sn at 2.97 to 3.24 Å"}, "lowest_mixture_of_other_formulas": [{"formula": "Sn", "share_of_atoms": 0.583}, {"formula": "Mn3Sn2", "space_group": "Pnma", "share_of_atoms": 0.417, "formation_energy_eV_per_atom": -0.062, "structure_is_from": "the Materials Project"}], "energy_above_that_mixture_meV_per_atom": 73}, "structure": {"cell": {"a": 18.506, "b": 6.426, "c": 6.488}, "sites": [["Mn", "8d", 0.082, 0, 0], ["Sn", "8f", 0, 0.1646, 0.3324], ["Sn", "16g", 0.1697, 0.256, 0.752]], "relaxed_in": "r²SCAN", "before_relaxation": {"source": "a guess, made by putting other elements into another crystal's structure, and relaxing or resizing it with learned potentials", "space_group": "Cmce", "cell": {"a": 17.966, "b": 6.584, "c": 6.598}, "sites": [["Mn", "8d", 0.0787, 0, 0], ["Sn", "8f", 0, 0.1573, 0.3422], ["Sn", "16g", 0.1674, 0.2498, 0.7475]]}}, "notes_on_the_results": {"notes": ["DFT reaches this structure both by itself and after a learned potential has taken the relaxation's first steps. No distortion of lower symmetry was looked for, except any that an order of spins or orbitals brings, so the crystal may be unstable against one.", "The formation energy is relative to antiferromagnetic δ-Mn (lower in r²SCAN than its usual form) and grey Sn.", "Another structure of this formula, one built by analogy with a form of CoSn₃, in space group I4_1/acd, lies 2 meV per atom above the crystal, which counts as a tie, and has nearly the same volume.", "The relaxed crystal is itself among the listed phases, one built by analogy with a form of CoSn₃.", "Against the structure on which the magnetic orders were first compared, the lowest one's relaxation strains the crystal by up to 1.3% and shifts atoms by up to 0.08 Å."]}, "run_times": {"relaxation_and_ground_state": ["The learned potential PET-OMat, first guess at the structure, which DFT may not use (16 atoms): 10 s on 4 vCPUs (AMD EPYC).", "r²SCAN single point, 2 runs (16 atoms, spin-polarised): 24 s (24 k-points) and 39 s (36 k-points) on 4 vCPUs (AMD EPYC).", "r²SCAN single point, 19 runs (spin-polarised): from 14 s (32 atoms, 72 k-points, light settings) to 54 s (32 atoms, 120 k-points) on 16 vCPUs (AMD EPYC), summing to 8.5 min.", "r²SCAN relaxation, 7 runs (spin-polarised): from 14 s (16 atoms, 36 k-points, 4 steps) to 89 s (32 atoms, 120 k-points, 5 steps) on 16 vCPUs (AMD EPYC), summing to 5.7 min.", "r²SCAN single point with band energies (16 atoms, 240 k-points, bands at 116 k-points, spin-polarised): 92 s on 16 vCPUs (AMD EPYC).", "r²SCAN single point with density of states (16 atoms, 75 k-points, 600-point k-mesh for the density of states, spin-polarised): 47 s on 16 vCPUs (AMD EPYC).", "r²SCAN+SOC single point with density of states (16 atoms, 75 k-points, 600-point k-mesh for the density of states): 2.7 min on 16 vCPUs (AMD EPYC).", "Together these used 5.2 vCPU-hours."]}}